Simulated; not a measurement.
{"formula": "Co3V(PO4)4", "space_group": "Pm", "property": "effective masses", "method": {"name": "r²SCAN+U without spin–orbit coupling or phonons, as the bare bands' conductivity masses, averaged over each edge's carriers at 300 K", "program": "The DFT code and BoltzTraP2 26.3.1"}, "notes": ["A carrier's mass is the harmonic mean over directions.", "The distance to the next band is the least at one k-point, among the states within 0.1 eV of the edge.", "A density-of-states mass is that of one band with both spins which would hold as many carriers.", "The moments are held in their order, which a real crystal may have lost at 300 K. Another order, even of nearly the same energy, can halve or double a heavy mass.", "Values are capped at 50 mₑ. A heavier mass is only rough, and the interpolation's noise can make it far too light.", "These masses can depend strongly on the U, and with the same U two codes differed by a quarter in one of our tests. Real carriers in such a crystal may hop as small polarons, which are left out.", "Coordinates of k are in the reciprocal axes of the conventional cell.", "The remaining notes are on the crystal's structure and ground state.", "In our tests on oxides, the gap in r²SCAN with a U missed measured ones by 0.5 eV on average, and was about as often too wide as too narrow.", "r²SCAN+U can choose the wrong magnetic order, or give one to a crystal that really has none."], "caution": "Some of these results are doubtful; see the notes after them.", "values": {"electron_mass_mₑ": 9.6, "electron_masses_by_direction_mₑ": {"along b": 4.1, "at 9° from a": 20, "at 9° from the normal to the ab plane": "over 50"}, "electron_density_of_states_mass_mₑ": 7.7, "effective_density_of_conduction_states_at_300_K_per_cm3": 5.3e+20, "conduction_bottom_at": "zone-boundary point k = (0.5, 0, −0.5)", "distance_to_the_next_conduction_band_of_its_spin_eV": 0.11, "distance_to_the_conduction_bottom_of_the_other_spin_eV": 0.03, "hole_mass_mₑ": 13, "hole_masses_by_direction_mₑ": {"at 3° from the normal to the ab plane": 5.1, "at 3° from a": 50, "along b": "over 50"}, "hole_density_of_states_mass_mₑ": 8.5, "effective_density_of_valence_states_at_300_K_per_cm3": 6.2e+20, "valence_top_at": "zone-boundary point k = (0, 0.5, 0.5)", "distance_to_the_next_valence_band_of_its_spin_eV": 0.1, "distance_to_the_valence_top_of_the_other_spin_eV": 0.44}, "structure": {"cell": {"a": 4.78, "b": 5.791, "c": 9.737, "beta": 91.52}, "sites": [["Co", "1a", 0, 0, 0], ["Co", "1a", 0.4108, 0, 0.5078], ["Co", "1b", 0.5277, 0.5, 0.0488], ["V", "1b", 0.9307, 0.5, 0.5476], ["P", "1a", 0.5573, 0, 0.1809], ["P", "1a", 0.8743, 0, 0.6846], ["P", "1b", 0.0712, 0.5, 0.8702], ["P", "1b", 0.3434, 0.5, 0.3698], ["O", "1a", 0.1853, 0, 0.6724], ["O", "1a", 0.2422, 0, 0.1513], ["O", "1a", 0.6194, 0, 0.3318], ["O", "1a", 0.7983, 0, 0.838], ["O", "1b", 0.1213, 0.5, 0.7113], ["O", "1b", 0.3011, 0.5, 0.2169], ["O", "1b", 0.6572, 0.5, 0.4096], ["O", "1b", 0.7588, 0.5, 0.8872], ["O", "2c", 0.1893, 0.298, 0.4434], ["O", "2c", 0.2255, 0.2937, 0.9384], ["O", "2c", 0.7025, 0.2078, 0.1055], ["O", "2c", 0.7299, 0.2116, 0.6128]], "relaxed_in": "r²SCAN+U (U = 2.3 eV on Co and 1 eV on V)", "starting_structure": "a calculated one from the Alexandria database"}, "ground_state": {"method": "r²SCAN+U", "program": "dft", "energy_above_hull_meV_per_atom": 78, "magnetic_order": "ferrimagnetic", "kind_of_order_is_decided_in_this_method": false}, "notes_on_the_results": {"notes": ["Electrons, whose edge lies at the zone-boundary point k = (0.5, 0, −0.5): 4.11 mₑ along b, 19.8 at 9° from a and 58 at 9° from the normal to the ab plane, with a harmonic mean of 9.65. Their density-of-states mass, that of one band with both spins which would hold as many carriers as all their valleys do, is 7.65 mₑ. At the edge's own wavevector, the next band of its spin lies 0.28 eV higher. Among the states within 0.1 eV of the edge, that vertical distance falls to about 0.11 eV. The other spin's edge lies about 0.03 eV higher.", "Holes, whose edge lies at the zone-boundary point k = (0, 0.5, 0.5): 5.08 mₑ at 3° from the normal to the ab plane, 49.7 at 3° from a and 51 along b, with a harmonic mean of 12.7. Their density-of-states mass, that of one band with both spins which would hold as many carriers as all their valleys do, is 8.48 mₑ. At the edge's own wavevector, the next band of its spin lies 0.35 eV lower. Among the states within 0.1 eV of the edge, that vertical distance falls to about 0.10 eV. The other spin's edge lies about 0.44 eV lower.", "HSE06 puts the valence top at zone-boundary point k = (0, 0, 0.5), so the holes' masses may differ from these.", "The gap of these bands, 0.60 eV, is well under HSE06's, 1.42, but HSE06 can overstate the gaps of such compounds, so either may be the nearer.", "The real crystal may be a metal, without these band edges."], "on_the_method": {"known_error": "We have no test on magnets or on bands as narrow as its electrons' and holes', whose masses depend strongly on the functional and the U, and whose real carriers often hop as small polarons."}}, "run_times": {"this_property": ["r²SCAN+U single point with band energies, 5 runs (24 atoms, 168 k-points, spin-polarised): from 34 s (bands at 1 k-point) to 2.3 min (bands at 320 k-points) on 16 vCPUs (AMD EPYC), summing to 7.6 min.", "BoltzTraP2, band interpolation and Boltzmann transport (24 atoms, 10 bands, 319 irreducible k-points): 6 s on 4 vCPUs (AMD EPYC).", "Together these used 2.0 vCPU-hours."]}}